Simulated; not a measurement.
{"material": "amorphous SiO₂/largely crystalline HfO₂ with an oxide layer of Dy, at 10.9×10¹⁴ cations/cm²", "family": "thinner and thicker dipole layers between amorphous silica and largely crystalline hafnia", "design": {"dopant": "Dy", "codopant": null, "share": 50, "cations": 12}, "added_cations_1e14_per_cm2": {"Dy": 10.88}, "method": "Learned potentials made this structure. NEP89 quenched the two films, and PET-MAD relaxed them, and then, with every mass set to 25 u, melted the middle of the stack at 5000 K, held it at 3200 K for 4.5 ps, cooled it to 1400 K in 9 ps and then to 100 K, and relaxed it. r²SCAN in our DFT code at 500 eV (PAW, Γ point, dipole correction) then relaxed it for up to 12 steps, towards 0.12 eV/Å. Atoms tagged 0 stayed where the potentials put them, and those tagged 2 moved as one body. The undoped stacks' and crystalline oxides' values were calculated beforehand in our DFT code, with the same PAW files. A threshold shift is the vacuum step of a blank, which is the same stack with a layer of HfO₂, less this stack's. The learned potential is poor for open 4f shells, so it melted Y in place of Dy, and only the DFT relaxation tells the two apart. There Dy is trivalent, with its 4f electrons held in the core, so their levels are left out of the gap. The blank's layer has as many cations as this one. What HSE06 adds to the blank is taken from a blank with eight. No cell was tested for whether bonds still join the silica to the hafnia.", "check_against_measurements": "At this dose the method failed its check. With La, Al and Y, mean shifts from the blank were 0.37 V off, where predicting no shift gives 0.29, though the three came out in the measured order. From the stack with no layer, which wasn't the check's zero, they were 0.20 V off. The measured values were interpolated or scaled from other doses, and the other elements and quantities are unchecked at this one. Measured with Dy alone, in other stacks: about −0.25 V from a 1 nm cap, of which an unknown share reached the interface (Van Elshocht et al., Journal of Vacuum Science and Technology B 27, 209, 2009).", "limits": "There is no silicon channel, gate metal or fixed charge, and the layer was put at the interface by hand. The potentials have no explicit long-range electrostatics. PET-MAD's energies favour large dipoles more than r²SCAN's do, so it probably exaggerates differences between layers. The slab's free faces can set its gap. The melt's height is fixed by an assumed volume for each oxide, which the added thickness mostly repeats.", "note": "This is one small glass. Its step scatters from glass to glass by 0.6 to 1.2 V, depending on the layer, so only the mean of many is a prediction. A state's shares are as our DFT code divides it among the atoms, and another division would give other shares.", "caution": "Some of these results are doubtful; see the notes after them.", "zero_of_the_shifts": "The blank only adds HfO₂ to HfO₂, which should shift nothing, yet its vacuum step lies 0.41 ± 0.05 V from that of the stack with no layer, for an unknown cause. So the zero of these shifts is unsure by about that much, and those from the blank were mostly more negative than the measured ones.", "threshold_shift_of_all_cells_V": {"mean": -0.648, "standard_error": 0.07, "cells": 127, "mean_from_the_stack_with_no_layer": -0.243}, "r2SCAN": {"vacuum_step_hafnia_less_silica_eV": -1.674, "slab_gap_eV": 3.439, "highest_filled_state_shares": {"O": 0.95, "Si": 0.03, "Hf": 0.0, "Dy": 0.02}, "lowest_empty_state_shares": {"O": 0.42, "Si": 0.0, "Hf": 0.58, "Dy": 0.0}, "threshold_shift_V": 0.335, "largest_force_left_eV_per_angstrom": 0.311, "dopants": {"Dy": {"effective_coordination_number": 5.41, "oxygen_bond_angstrom": 2.286, "share_of_its_oxygens_on_Si": 0.51, "share_of_its_oxygens_on_Hf": 0.47}}, "Si_O_Si_bridges": 38, "oxygens_on_one_Si": 20, "O_O_bonds": 0}, "structure_from_the_learned_potentials": {"cell_angstrom": [10.5, 10.5, 31.0], "elements": "O O O O O O O O O O Si O O Si O Si O Si Si Si O O Si O Si Si O O O O O O O O O Si Si Si Si O O O O Si Si Si Si O O O O O O Si O Si Si Si O Si Si O O O Si O O O O O O O Hf O O Hf O O O Hf Hf O Hf O Hf Hf Hf Hf O Hf O O Hf O O O Hf Hf Hf O O O O O O O O O O O O Hf Hf O Hf Hf O O O Hf O O Hf O O O O O Hf O O O O O O Hf O O Hf O O O O Hf O O Dy Dy O O Dy O Dy O O O Dy Dy O Dy Dy Dy O O O O O O Dy O Dy Dy O O", "tags": "000000101001100110010111001110000001011111110011010100101011101010111111111211222211112211212122112222211112221211221211111121212122122122112222111111111111111111111111111111", "positions_angstrom": [[5.554, 1.892, 6.459], [6.562, 4.452, 5.951], [10.26, 9.547, 7.896], [0.335, 1.472, 9.015], [4.855, 10.169, 7.824], [3.696, 0.195, 5.483], [5.53, 4.234, 12.718], [0.95, 10.071, 5.57], [1.277, 8.819, 13.813], [6.982, 8.707, 7.924], [5.445, 3.518, 6.753], [6.21, 6.119, 16.38], [3.884, 0.381, 11.898], [2.313, 3.588, 6.387], [0.058, 5.784, 8.162], [3.627, 7.097, 10.023], [3.438, 4.16, 15.584], [0.138, 5.9, 6.548], [1.889, 1.726, 8.619], [8.266, 6.069, 13.171], [4.656, 7.613, 8.729], [2.289, 6.254, 9.587], [7.81, 5.868, 16.265], [8.131, 3.82, 9.79], [2.177, 0.62, 5.943], [10.296, 10.442, 9.225], [7.036, 0.94, 12.149], [1.277, 1.265, 12.332], [9.218, 2.346, 11.61], [8.821, 9.131, 5.866], [3.919, 3.954, 6.295], [5.776, 3.847, 8.343], [0.394, 7.495, 6.198], [2.238, 0.575, 7.551], [6.264, 9.827, 5.683], [4.494, 9.419, 11.418], [7.304, 8.705, 6.311], [4.169, 9.713, 15.727], [0.639, 5.864, 9.688], [8.235, 5.394, 14.708], [8.794, 0.271, 9.917], [4.297, 6.23, 11.263], [6.42, 5.543, 10.396], [2.725, 1.526, 11.583], [7.601, 5.665, 6.393], [6.919, 4.729, 9.147], [8.552, 0.83, 11.45], [5.248, 8.839, 12.666], [7.612, 5.646, 8.016], [10.43, 6.937, 10.606], [9.173, 5.46, 5.947], [3.056, 0.204, 16.396], [2.057, 3.175, 7.934], [10.387, 9.056, 6.354], [0.783, 9.763, 10.254], [5.102, 0.3, 6.339], [5.683, 5.572, 11.839], [5.566, 8.991, 8.689], [0.214, 4.389, 10.406], [0.906, 1.818, 13.861], [9.254, 3.863, 10.969], [7.103, 7.134, 5.856], [6.748, 6.53, 12.727], [1.957, 2.213, 5.52], [2.152, 7.638, 14.59], [1.336, 4.87, 6.037], [5.619, 9.549, 10.209], [10.326, 1.094, 14.843], [3.437, 2.816, 12.234], [3.27, 8.509, 10.798], [2.733, 1.653, 9.982], [9.13, 10.095, 12.372], [6.883, 3.911, 21.714], [5.555, 0.884, 19.137], [0.102, 4.176, 20.578], [1.36, 7.193, 23.985], [10.167, 9.543, 19.764], [5.096, 4.581, 21.225], [8.36, 5.828, 25.461], [10.11, 4.528, 25.09], [4.862, 1.944, 23.988], [4.862, 5.825, 25.457], [1.343, 2.722, 19.903], [8.084, 2.094, 21.932], [3.722, 0.361, 18.333], [8.823, 8.247, 18.563], [6.608, 9.777, 25.087], [6.613, 4.532, 25.088], [3.557, 8.342, 15.152], [6.576, 0.876, 20.964], [6.609, 8.304, 23.695], [5.116, 4.772, 18.466], [1.359, 1.942, 23.989], [10.044, 6.931, 19.593], [1.359, 8.633, 25.51], [8.358, 0.575, 25.464], [4.677, 3.145, 19.651], [10.14, 0.236, 21.402], [10.108, 9.779, 25.088], [3.111, 3.054, 23.703], [10.11, 3.054, 23.702], [8.357, 8.634, 25.507], [4.864, 3.384, 25.514], [0.384, 3.408, 13.957], [1.215, 1.676, 21.776], [1.551, 1.0, 18.306], [3.332, 6.829, 19.566], [4.857, 0.575, 25.46], [10.11, 8.304, 23.698], [3.11, 8.305, 23.698], [5.229, 9.826, 21.427], [8.36, 7.192, 23.982], [3.413, 5.801, 21.251], [8.206, 4.931, 20.745], [4.859, 7.193, 23.983], [3.111, 4.528, 25.09], [9.848, 1.607, 19.878], [1.361, 5.824, 25.458], [8.804, 4.886, 12.207], [6.647, 8.258, 21.369], [6.768, 2.902, 19.936], [2.47, 6.434, 13.577], [9.939, 5.893, 21.305], [3.202, 9.502, 19.668], [8.361, 3.385, 25.514], [8.351, 7.231, 21.927], [10.107, 5.776, 23.502], [2.841, 4.089, 20.222], [8.36, 1.942, 23.989], [5.077, 1.979, 21.839], [1.359, 3.382, 25.517], [3.102, 0.526, 23.503], [6.859, 7.704, 19.416], [3.11, 5.777, 23.503], [10.106, 0.526, 23.504], [3.231, 0.106, 21.433], [4.86, 8.633, 25.511], [6.607, 0.527, 23.503], [10.038, 0.511, 18.119], [4.932, 7.152, 21.876], [1.357, 0.574, 25.462], [6.612, 5.776, 23.5], [6.613, 3.055, 23.7], [3.108, 9.78, 25.088], [4.978, 9.337, 17.185], [8.768, 1.803, 17.165], [10.047, 8.653, 15.282], [5.342, 3.974, 16.435], [1.436, 9.632, 21.602], [9.02, 7.5, 13.353], [2.175, 2.514, 16.578], [7.972, 9.904, 21.294], [7.229, 9.218, 13.289], [8.617, 7.152, 16.82], [8.179, 4.468, 17.022], [8.059, 10.063, 18.314], [2.538, 4.33, 13.629], [5.116, 6.998, 18.233], [1.435, 6.698, 21.681], [5.402, 1.996, 13.212], [0.286, 8.59, 11.869], [6.897, 0.364, 16.613], [0.546, 3.316, 18.065], [6.672, 2.48, 15.2], [10.321, 9.167, 17.363], [4.069, 2.448, 17.714], [7.942, 9.606, 15.277], [1.148, 7.245, 15.781], [1.478, 8.153, 19.892], [3.208, 1.585, 20.067], [8.885, 2.948, 15.268], [8.933, 3.578, 18.964], [2.374, 1.979, 14.519], [5.253, 0.078, 14.868]]}, "structure_after_r2SCAN": {"cell_angstrom": [10.5, 10.5, 31.0], "elements": "O O O O O O O O O O Si O O Si O Si O Si Si Si O O Si O Si Si O O O O O O O O O Si Si Si Si O O O O Si Si Si Si O O O O O O Si O Si Si Si O Si Si O O O Si O O O O O O O Hf O O Hf O O O Hf Hf O Hf O Hf Hf Hf Hf O Hf O O Hf O O O Hf Hf Hf O O O O O O O O O O O O Hf Hf O Hf Hf O O O Hf O O Hf O O O O O Hf O O O O O O Hf O O Hf O O O O Hf O O Dy Dy O O Dy O Dy O O O Dy Dy O Dy Dy Dy O O O O O O Dy O Dy Dy O O", "tags": "000000101001100110010111001110000001011111110011010100101011101010111111111211222211112211212122112222211112221211221211111121212122122122112222111111111111111111111111111111", "positions_angstrom": [[5.554, 1.892, 6.459], [6.562, 4.452, 5.951], [10.26, 9.547, 7.896], [0.335, 1.472, 9.015], [4.855, 10.169, 7.824], [3.696, 0.195, 5.483], [5.461, 4.773, 13.058], [0.95, 10.071, 5.57], [1.705, 9.348, 13.588], [6.982, 8.707, 7.924], [5.445, 3.518, 6.753], [6.652, 6.654, 15.863], [4.055, 0.464, 11.853], [2.313, 3.588, 6.387], [0.058, 5.784, 8.162], [3.649, 7.159, 10.012], [3.627, 5.02, 15.178], [0.138, 5.9, 6.548], [1.889, 1.726, 8.619], [8.586, 6.322, 12.873], [4.656, 7.613, 8.729], [2.34, 6.271, 9.61], [8.246, 6.359, 15.935], [8.186, 3.839, 9.747], [2.177, 0.62, 5.943], [10.296, 10.442, 9.225], [7.234, 0.955, 12.119], [1.633, 1.635, 12.27], [9.379, 2.431, 11.617], [8.821, 9.131, 5.866], [3.919, 3.954, 6.295], [5.776, 3.847, 8.343], [0.394, 7.495, 6.198], [2.238, 0.575, 7.551], [6.264, 9.827, 5.683], [4.554, 9.462, 11.408], [7.304, 8.705, 6.311], [4.494, 9.832, 15.344], [0.69, 5.858, 9.651], [8.624, 5.728, 14.418], [8.86, 0.262, 9.997], [4.348, 6.345, 11.292], [6.39, 5.412, 10.46], [3.043, 1.712, 11.433], [7.601, 5.665, 6.393], [6.919, 4.729, 9.147], [8.783, 0.883, 11.521], [5.332, 8.803, 12.595], [7.612, 5.646, 8.016], [10.464, 6.904, 10.576], [9.173, 5.46, 5.947], [3.329, 0.295, 15.9], [2.057, 3.175, 7.934], [10.387, 9.056, 6.354], [0.864, 9.785, 10.18], [5.102, 0.3, 6.339], [5.8, 5.833, 11.891], [5.566, 8.991, 8.689], [0.34, 4.356, 10.311], [1.512, 2.203, 13.803], [9.367, 3.889, 10.866], [7.103, 7.134, 5.856], [7.044, 6.774, 12.482], [1.957, 2.213, 5.52], [2.346, 8.012, 14.332], [1.336, 4.87, 6.037], [5.662, 9.556, 10.19], [11.014, 1.547, 14.922], [3.911, 3.006, 11.831], [3.286, 8.584, 10.774], [2.872, 1.607, 9.862], [9.477, 10.269, 12.484], [7.29, 4.131, 21.173], [5.944, 1.409, 18.338], [0.624, 4.611, 20.022], [1.911, 7.452, 23.407], [10.787, 10.038, 19.127], [5.582, 4.922, 20.581], [8.91, 6.086, 24.883], [10.661, 4.787, 24.512], [5.413, 2.203, 23.41], [5.413, 6.083, 24.879], [1.821, 3.123, 19.409], [8.637, 2.308, 21.317], [4.025, 0.862, 17.69], [9.264, 8.862, 18.156], [7.159, 10.036, 24.509], [7.164, 4.79, 24.51], [3.881, 8.393, 14.9], [7.189, 1.17, 20.099], [7.159, 8.563, 23.117], [5.594, 5.187, 17.798], [1.91, 2.201, 23.412], [10.461, 7.44, 19.112], [1.91, 8.892, 24.932], [8.909, 0.834, 24.887], [5.195, 3.562, 18.919], [10.589, 0.614, 20.795], [10.659, 10.037, 24.51], [3.662, 3.312, 23.126], [10.661, 3.313, 23.124], [8.908, 8.892, 24.929], [5.414, 3.643, 24.937], [0.977, 3.79, 13.909], [1.78, 2.025, 21.208], [2.043, 1.647, 17.747], [3.827, 7.251, 19.045], [5.407, 0.834, 24.882], [10.661, 8.563, 23.12], [3.661, 8.564, 23.12], [5.801, 10.222, 20.667], [8.91, 7.451, 23.405], [3.913, 6.138, 20.656], [8.703, 5.209, 20.37], [5.41, 7.451, 23.406], [3.662, 4.787, 24.512], [10.382, 2.051, 19.335], [1.912, 6.082, 24.88], [8.966, 4.964, 12.071], [7.14, 8.609, 20.85], [7.285, 3.258, 19.309], [2.298, 6.901, 13.122], [10.417, 6.292, 20.758], [3.594, 9.979, 19.045], [8.912, 3.644, 24.937], [8.848, 7.564, 21.375], [10.658, 6.034, 22.925], [3.323, 4.513, 19.523], [8.911, 2.2, 23.412], [5.779, 2.314, 21.223], [1.91, 3.641, 24.94], [3.653, 0.785, 22.926], [7.337, 8.124, 18.897], [3.661, 6.036, 22.926], [10.656, 0.785, 22.927], [3.705, 0.505, 20.808], [5.41, 8.891, 24.933], [7.158, 0.785, 22.926], [10.554, 1.154, 17.463], [5.458, 7.483, 21.308], [1.908, 0.832, 24.884], [7.162, 6.035, 22.922], [7.164, 3.314, 23.123], [3.659, 10.038, 24.51], [5.383, 9.625, 16.752], [9.037, 2.3, 16.716], [10.29, 9.264, 14.786], [5.652, 4.597, 15.668], [1.94, 9.994, 21.06], [9.324, 7.742, 13.05], [2.454, 3.475, 16.16], [8.566, 10.19, 20.71], [7.342, 9.375, 13.181], [9.017, 7.659, 16.455], [8.583, 4.956, 16.68], [8.406, 10.736, 18.153], [3.044, 4.859, 13.134], [5.58, 7.475, 17.715], [1.954, 7.036, 21.136], [5.547, 2.058, 13.157], [0.744, 8.508, 11.767], [7.206, 0.898, 16.351], [0.798, 3.766, 17.536], [6.965, 2.834, 14.83], [10.486, 9.818, 16.792], [4.421, 2.95, 17.003], [8.147, 9.986, 15.055], [1.287, 7.714, 15.486], [1.966, 8.527, 19.388], [3.732, 2.038, 19.52], [9.245, 3.475, 14.935], [9.339, 4.018, 18.543], [3.07, 2.442, 14.259], [5.547, 0.222, 14.44]]}, "notes_on_the_results": {"known_limit": "Where our DFT code holds a lanthanide's 4f shell in the core, it uses pslibrary's PAW files with an added f projector. That projector was set by agreement with VASP, so a repeat in VASP isn't wholly independent. "}, "run_times": ["melt and quench of 2 cells with the learned potential PET-MAD, 64 runs (174 atoms): 2,479 to 5,408 s each on 4 vCPUs (AMD EPYC, Intel Xeon).", "r²SCAN relaxation in our DFT code, 127 runs (174 atoms): 151 to 1,354 s each on 16 vCPUs (AMD EPYC, Intel Xeon).", "HSE06 single point in our DFT code, 4 runs (174 atoms): 646 to 1,273 s each on 16 vCPUs (AMD EPYC, Intel Xeon)."]}